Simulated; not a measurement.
{"formula": "BaCrF5", "space_group": "C2/c", "property": "a calculation that gave no result", "of": {"calculation": "magnetocrystalline anisotropy", "settings": {"functional": "r2SCAN", "self-consistent": false}}, "method": {"name": "magnetocrystalline anisotropy, for the crystal as relaxed in r²SCAN+U (U = 1 eV on Cr)", "program": "dft"}, "notes": ["The remaining notes are on the crystal's structure and ground state.", "In our tests on five chlorides and bromides, the gap in r²SCAN with a U was up to 1.5 eV too narrow. We have tested no fluoride, whose gap may be several eV too narrow.", "r²SCAN+U can choose the wrong magnetic order, or give one to a crystal that really has none."], "caution": "The crystal's structure or ground state is in some doubt; see the notes after the results.", "structure": {"cell": {"a": 9.517, "b": 7.082, "c": 7.863, "beta": 112.54}, "sites": [["Ba", "4e", 0, 0.4514, 0.25], ["Cr", "4a", 0, 0, 0], ["F", "4e", 0, 0.0547, 0.25], ["F", "8f", 0.0207, 0.2661, -0.0267], ["F", "8f", 0.2119, 0.0296, 0.6017]], "relaxed_in": "r²SCAN+U (U = 1 eV on Cr)", "starting_structure": "a calculated one from the Open Quantum Materials Database"}, "ground_state": {"method": "r²SCAN+U", "program": "dft", "energy_above_hull_meV_per_atom": 95, "magnetic_order": "antiferromagnetic"}, "notes_on_the_results": {"notes": ["The anisotropy is not settled, since second variation comes out unstable, and self-consistent runs alone aren't made for an order of so low a symmetry. The finest k-mesh has 45 points, with a smearing of 0.05 eV. An unstable response may be the method's fault, or the calculated collinear order may be no minimum.", "The remaining notes are on the crystal's structure and ground state.", "The crystal's relaxation moved far from the starting structure.", "The crystal lies 95 meV per atom above another structure of this formula, one from the Materials Project in space group P2_12_12_1.", "In rougher runs, whose k-points may differ, another magnetic order lies only 2.9 meV per Cr above the one that is given, and has a gap in r²SCAN+U that is about 0.4 eV narrower."]}, "run_times": {"this_calculation": ["r²SCAN single point with force-theorem magnetic anisotropy, stopped by an error, 3 runs (14 atoms, 45 k-points, spin-polarised): 29 to 56 s each on 16 vCPUs (Intel Xeon), summing to 2.0 min.", "r²SCAN single point (14 atoms, 45 k-points, spin-polarised): 23 s on 16 vCPUs (Intel Xeon).", "pymatgen, Ewald sums of magnetic dipoles: 1 s on 4 vCPUs (AMD EPYC).", "Together these used 39 vCPU-minutes."]}}